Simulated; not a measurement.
{"formula": "Cu2FeI4", "space_group": "I-42m", "property": "magnetic ground state among collinear orders", "method": {"name": "r²SCAN+U+rVV10 (U = 2.5 eV on Fe)", "program": "dft", "known_error": "On oxides and halides with a U in our tests, it told rightly whether a magnet has a net moment or is an antiferromagnet in 158 of 184, missed measured ordered moments by 0.3 μB on average, and gave an order to 10 of 11 that really have none. Its competing phases and elements may have used any of our builds. Put on one zero, their energies agreed within 0.13 meV per atom in nine of ten, but about one magnetic run in fifty ended in another state."}, "notes": ["The moments are spins alone, and a site's is that within a sphere whose radius is about 0.4 of its atom's shortest bond.", "The values with spin–orbit coupling rest on a further run, with no atom moved and the spins started along c. All the others leave it out.", "r²SCAN binds monovalent Cu in halides too weakly against divalent Cu and the metal, by 0.3 to 0.5 eV for each Cu atom in our tests against measurement. So it makes the real CuCl, CuBr and CuI unstable, and halides with less Cu too stable.", "In our tests on five chlorides and bromides, the gap in r²SCAN with a U was up to 1.5 eV too narrow.", "With spin–orbit coupling a gap in r²SCAN+U+rVV10 is usually too narrow, so it needn't be nearer the real one than the gap without."], "caution": "Some of these results are doubtful; see the notes after them.", "values": {"magnetic_order": "antiferromagnetic", "kind_of_order_is_decided_in_this_method": true, "net_moment_μB_per_formula_unit": 0.0, "site_moments_μB": {"Fe": [3.56, -3.56]}, "with_spin_orbit": {"sizes_of_spin_moments_μB": {"Fe": 3.55}}, "without_it_on_the_same_k_points": {"sizes_of_spin_moments_μB": {"Fe": 3.56}}, "list_of_orders": [{"order": "the ground state's order (spins opposed in half of the Fe–Fe pairs at 5.99 Å and half at 7.34 Å)", "energy_meV_per_magnetic_atom": -2.9}, {"order": "spins opposed in none of the Fe–Fe pairs at 5.99 Å and all at 7.34 Å", "energy_meV_per_magnetic_atom": -2.9}, {"order": "spins opposed in all of the Fe–Fe pairs at 5.99 Å and half at 7.34 Å", "energy_meV_per_magnetic_atom": -1.3}, {"order": "parallel spins", "energy_meV_per_magnetic_atom": 0}]}, "structure": {"cell": {"a": 5.995, "c": 11.991}, "sites": [["Cu", "4d", 0, 0.5, 0.25], ["Fe", "2a", 0, 0, 0], ["I", "8i", 0.2412, 0.2412, 0.3748]], "relaxed_in": "r²SCAN+U+rVV10 (U = 2.5 eV on Fe)", "starting_structure": "a calculated one, made by putting other elements into a structure from the Materials Project or the Crystallography Open Database and relaxing it with the learned potential PET-OMat"}, "ground_state": {"method": "r²SCAN+U+rVV10", "program": "dft", "energy_above_hull_meV_per_atom": 30}, "notes_on_the_results": {"notes": ["By their coarse meshes of k-points, the list's energies can be several meV off.", "Spins are opposed in half of the Fe–Fe pairs at 5.99 Å and in half at 7.34 Å. The spins form alternating (101) layers, 5.4 Å apart.", "This is the lowest state found from five collinear starts. The list's distances and energies, per Fe, are from rougher runs with fewer k-points, on the structure relaxed from parallel spins. With the full k-points, and relaxed only where that promised a gain, this state lies 2.9 meV per Fe below parallel spins. Relaxing this order promised next to no gain, so its structure is the one to which the parallel start relaxed. The list leaves out the state without moments, which lies at +4128.", "The electrons with a U may settle in several states, and this is the lowest that a search found in this cell."]}}